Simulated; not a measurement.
{"formula": "Y3Ni4In2", "space_group": "C2/m", "property": "plasma frequency and Fermi velocity", "method": {"name": "r²SCAN", "program": "The DFT code and BoltzTraP2 26.3.1", "known_error": "In our tests on 28 metals, its plasma frequencies missed the measured ones by 13% in the median and were mostly too high, most of all in the magnets Fe and FeSn, at 1.7 and 2.6 times the measured."}, "notes": ["BoltzTraP2 interpolated the bands from 2561 irreducible k-points. The sums over the Fermi surface are at 300 K, without spin–orbit coupling. The plasma frequency is Drude's, unscreened. All electrons are taken to have one mean free path λ, which isn't calculated. Correlations that make electrons heavier are left out."], "values": {"plasma_frequency_eV": 3.38, "rms_fermi_velocity_1e5_m_per_s": 3.55, "resistivity_times_mean_free_path_1e-16_ohm_m2": 17.0, "lowest_plasma_frequency_eV": 2.45, "highest_plasma_frequency_eV": 4.31, "resistivity_times_mean_free_path_along_best_axis_1e-16_ohm_m2": 11.5, "resistivity_times_mean_free_path_along_worst_axis_1e-16_ohm_m2": 28.7}, "structure": {"cell": {"a": 9.675, "b": 4.262, "c": 8.465, "beta": 95.04}, "sites": [["Y", "2a", 0, 0, 0], ["Y", "4i", 0.3701, 0, 0.6163], ["Ni", "4i", 0.0751, 0, 0.6207], ["Ni", "4i", 0.2733, 0, 0.9189], ["In", "4i", 0.3246, 0, 0.221]], "relaxed_in": "r²SCAN", "starting_structure": "a calculated one from the Open Quantum Materials Database"}, "ground_state": {"method": "r²SCAN", "program": "dft", "energy_above_hull_meV_per_atom": 75, "magnetic_order": "none"}, "notes_on_the_results": {"notes": ["The plasma frequency is 4.31 eV along b, 3.11 along c and 2.45 normal to the bc plane, with a root mean square of 3.38. On their own k-mesh, these sums have 0.67 states per eV and atom at the Fermi level.", "The resistivity times λ is 11.5 × 10⁻¹⁶ Ω m² along b, 18.4 along c and 28.7 normal to the bc plane, with a harmonic mean of 17.0."]}, "run_times": {"this_property": ["r²SCAN single point with band energies, 8 runs (9 atoms, 288 k-points): from 10 s (bands at 128 k-points) to 34 s (bands at 1,280 k-points) on 16 vCPUs (AMD EPYC), summing to 2.9 min.", "BoltzTraP2, band interpolation and Boltzmann transport, 4 runs (9 atoms, 7 bands): from 4 s (128 irreducible k-points) to 28 s (2,561 irreducible k-points) on 4 vCPUs, summing to 44 s.", "Together these used 50 vCPU-minutes."]}}